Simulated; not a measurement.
{"formula": "MnCo3N", "space_group": "Pm-3m", "property": "optical response and colour of a metal", "method": {"name": "r²SCAN", "program": "dft", "known_error": "In our tests on 21 metals, its reflectance near 633 nm missed the measured one by 4 percentage points in the median, but by 19 to 28 in copper, TiN and AuAl₂, and in an earlier test by 38 in VN."}, "notes": ["The spectrum is that of independent particles, without local fields or spin–orbit coupling. The free electrons' damping isn't calculated, but taken as 0.1 eV. The transitions between bands are smeared by 0.1 eV, and their lifetimes, which would smooth peaks and dips, are left out.", "A reflectance is a flat surface's at normal incidence, and the colour is that of its mirror reflection in daylight. They and ε are means over polarisations. The film is free-standing and has that mean ε, and the sunlight is AM1.5G. The sphere is far smaller than the wavelength, and a value for a range is a mean over photon energy.", "These are the figures of the magnetic order that is given, and can change much with that order. The plasma energy and colour can be far off if the moments are false.", "The lowest plasmon is taken as the first energy at which ε₁ rises through zero with an ε₂ under 2, or under 5 if that zero is sharp. The strongest peak of energy loss can lie far higher. Over 8 eV ε₁ often grazes zero, so the plasmon can be many eV wide, and another zero could have counted. Its energy hasn't been tested against measurement.", "The remaining notes are on the crystal's structure and ground state.", "r²SCAN can give a metal moments that are too large, or that the real one lacks, and can choose the wrong order.", "r²SCAN puts the magnetic metals Cr, Fe and Co too low in energy beside many of their compounds, so this crystal's energy above the hull may be too high."], "values": {"unscreened_plasma_energy_of_free_electrons_eV": 2.95, "lowest_plasmon_eV": 12.95, "interband_onset_eV": null, "reflectance_percent": {"450 nm": 53, "550 nm": 48, "633 nm": 46, "650 nm": 47}, "permittivity_at_633_nm": {"ε1": 12, "ε2": 17}, "interband_ε2": {"0.5 eV": 11, "0.75 eV": 12, "1 eV": 16, "1.25 eV": 17, "1.5 eV": 17, "2 eV": 17, "3 eV": 20, "5 eV": 8.4}, "colour_CIELAB": {"L*": 75, "a*": -1, "b*": -3, "C*": 3}, "sunlight_absorbed_by_an_opaque_piece_percent": 52, "daylight_through_a_10_nm_film_percent": 22, "absorption_of_a_small_sphere_in_water_um2_per_um3": {"400 to 700 nm": 9.5, "700 to 1350 nm": 3.8}, "mean_interband_ε2_from_800_to_2500_nm": 15}, "structure": {"cell": {"a": 3.746}, "sites": [["Mn", "1a", 0, 0, 0], ["Co", "3c", 0, 0.5, 0.5], ["N", "1b", 0.5, 0.5, 0.5]], "relaxed_in": "r²SCAN", "starting_structure": "a calculated one from the Alexandria database"}, "ground_state": {"method": "r²SCAN", "program": "dft", "energy_above_hull_meV_per_atom": 86, "magnetic_order": "ferromagnetic"}, "notes_on_the_results": {"notes": ["The mean ε₁ first rises through zero at 0.56 eV, but with an ε₂ of 16 that is too damped to count as a plasmon. The lowest zero that is sharp, or has little loss, is the plasmon at 12.95 eV.", "Up to 8 eV, the mean ε₂ of the transitions between bands has local peaks of 23 at 2.8 eV and 8.2 at 6.6 eV. It is already over 1 at 0.3 eV, the lowest energy that is looked at, so no onset is given. A clear window, in which it stays under 1 just above the plasmon, is looked for only where the plasmon lies under 5 eV.", "The absorption of a small sphere of it in water has no strong, clear peak between 0.5 and 5 eV, but rises to 64 μm² per μm³ by 5 eV. The sphere's plasmon needs ε₁ near −3.5 and a small ε₂."]}, "run_times": {"this_property": ["r²SCAN single point with independent-particle optics (5 atoms, 13×13×13 k-mesh, 79 bands, k·p interpolation between the k-points, spin-polarised): 69 s on 4 vCPUs (AMD EPYC)."]}}